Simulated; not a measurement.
{"formula": "K9Sm3Si12O32F2", "space_group": "P-1", "property": "refractive index and optical absorption", "method": {"name": "r²SCAN by independent particles, moved to HSE06's gap, without excitons, local fields, phonons or spin–orbit coupling", "program": "our DFT code", "known_error": "We have no test with 4f electrons held in the core, and in our tests on 54 other crystals with direct gaps over 1.2 eV, it missed the refractive index measured below the gap by 3% on average."}, "notes": ["The 4f electrons of Sm are held in the core, so every transition from or to them is missing, and the real crystal can absorb light below these onsets.", "The onsets share the error of HSE06's gap. In our tests on 19 crystals other than halides to which it gave over 6 eV, HSE06 missed the measured gap, mostly an edge of absorption, by 0.65 eV on average, and was usually too narrow.", "The remaining notes are on the crystal's structure and ground state.", "Sm is calculated as trivalent, with its 4f electrons held in the core, so their moment and levels are left out. Its PAW file is pslibrary's, regenerated with an added f projector that was set by agreement with VASP.", "Sm's empty 4f level may really lie below the conduction band, and narrow the gap.", "The gap in r²SCAN is usually too narrow, unless a real 4f level lies inside it."], "structure": {"cell": {"a": 6.918, "b": 11.401, "c": 11.496, "alpha": 87.44, "beta": 89.57, "gamma": 80.16}, "sites": [["K", "1a", 0, 0, 0], ["K", "2i", 0.2302, 0.385, 0.9816], ["K", "2i", 0.3294, 0.1518, 0.7862], ["K", "2i", 0.3298, 0.1924, 0.2205], ["K", "2i", 0.4854, 0.6698, 0.488], ["Sm", "1f", 0.5, 0, 0.5], ["Sm", "2i", 0.0153, 0.5153, 0.665], ["Si", "2i", 0.0519, 0.2326, 0.5115], ["Si", "2i", 0.1566, 0.9109, 0.3029], ["Si", "2i", 0.1622, 0.8604, 0.6902], ["Si", "2i", 0.188, 0.6958, 0.1617], ["Si", "2i", 0.2181, 0.6645, 0.8844], ["Si", "2i", 0.4807, 0.4827, 0.2582], ["O", "2i", 0.0027, 0.3488, 0.788], ["O", "2i", 0.0105, 0.7876, 0.6257], ["O", "2i", 0.0273, 0.3752, 0.5185], ["O", "2i", 0.0419, 0.9914, 0.7242], ["O", "2i", 0.0449, 0.6003, 0.8454], ["O", "2i", 0.116, 0.8171, 0.4073], ["O", "2i", 0.1881, 0.8373, 0.1827], ["O", "2i", 0.2115, 0.6852, 0.0224], ["O", "2i", 0.217, 0.7947, 0.8185], ["O", "2i", 0.2662, 0.1632, 0.5425], ["O", "2i", 0.3116, 0.4163, 0.3096], ["O", "2i", 0.3447, 0.5159, 0.6518], ["O", "2i", 0.3434, 0.9684, 0.3287], ["O", "2i", 0.3548, 0.8702, 0.6186], ["O", "2i", 0.394, 0.6239, 0.2191], ["O", "2i", 0.435, 0.582, 0.8635], ["F", "2i", 0.2459, 0.1576, 0.004]], "relaxed_in": "r²SCAN", "starting_structure": "a measured one from the Crystallography Open Database"}, "values": {"refractive_index_at_long_wavelengths": 1.55, "electronic_permittivity": 2.41, "refractive_index_at_589_nm": 1.56, "refractive_index_at_589_nm_by_polarisation": {"at 25° from b": 1.56, "at 23° from c": 1.56, "at 24° from a": 1.57}, "birefringence_at_long_wavelengths": 0.012, "birefringence_at_589_nm": 0.012, "abbe_number": 70, "onset_of_direct_absorption_at_1_per_μm_eV": 6.93, "onset_above_band_gap_eV": 0.6, "onset_of_direct_absorption_at_10_per_μm_eV": 8.2, "direct_absorption_at_589_nm_per_μm": 0, "efficiency_of_an_ideal_solar_cell_0.5_μm_thick_by_direct_absorption_percent": 0.0}, "ground_state": {"method": "r²SCAN", "program": "our DFT code", "energy_above_hull_meV_per_atom": 0, "magnetic_order_without_4f_moments": "none"}, "notes_on_the_results": {"notes": ["Every transition is moved up by 1.05 eV, which makes the least direct gap 6.33 eV, as in HSE06. That is also its band gap.", "The transition across r²SCAN's least direct gap, at Γ, is weak: its Kane energy 2|p|²/m is 0.03 eV, as a mean over polarisations. The first transition at that point whose mean Kane energy is 1 eV or more lies 1.78 eV higher.", "Direct absorption that is under 1 per μm, but can still matter in a thick piece, begins at the least direct gap of 6.33 eV.", "Some polarisation reaches 1 per μm at 6.80 eV, and at 7.10 eV all of them do, a spread of 0.30 eV. The first polarisation lies at 26° from b and the last at 22° from a, 79° apart.", "Up to 13 eV, the mean ε₂, smoothed by 0.1 eV, has peaks of 1.8 at 9.0 eV and 2.4 at 11.1 eV."]}, "run_times": {"this_property": ["Our DFT code, HSE06 single point with band energies (58 atoms, 6 k-points, bands at 7 k-points): 8.2 min on 32 vCPUs (AMD EPYC).", "Our DFT code, r²SCAN single point with independent-particle optics (58 atoms, 24 k-points, 383 bands, k·p interpolation between the k-points): 90 s on 16 vCPUs (AMD EPYC).", "Our DFT code, r²SCAN single point with independent-particle optics (58 atoms, 24 k-points, 1 k-point for the optics, 129 empty bands): 51 s on 16 vCPUs (AMD EPYC).", "Together these used 5.0 vCPU-hours."]}}